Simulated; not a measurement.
{"formula": "Cd2Sb2O7", "space_group": "Fd-3m", "property": "dielectric response", "method": {"name": "r²SCAN perturbation theory, at 0 K", "program": "dft", "known_error": "In our tests against measurements, in r²SCAN, electronic permittivities of main-group and closed-shell compounds were typically 4% too high (65 crystals), and static ones under 20 were 4% off (85, mostly measured at room temperature)."}, "notes": ["In our tests on crystals that have gaps under 1.5 eV and no Pb or Bi, the electronic permittivity was up to 40% off.", "The indices and the reflectance, at normal incidence, hold well below the gap and above the vibrations, and the polarisability is by Clausius and Mossotti's relation.", "Tensors have x along a and y in the plane of a and b, and a Born tensor is that of the atom at its site's listed position, with a row for each direction of the field. An element's sites are numbered in the structure's order.", "The listed frequencies are harmonic, at Γ and transverse, with each degenerate set given once. Stability away from Γ wasn't calculated.", "The values leave out spin–orbit coupling.", "The remaining notes are on the crystal's structure and ground state.", "The gap of an oxide of Zn, Cd, In or tetravalent Sn in r²SCAN is often half the real one."], "caution": "Some of these results are doubtful; see the notes after them.", "values": {"static_permittivity": 13.3, "electronic_permittivity": 4.23, "ionic_permittivity": 9.11, "refractive_index": 2.06, "principal_refractive_indices": [2.056, 2.056, 2.056], "birefringence": 0.0, "reflectance_below_the_gap": 0.119, "electronic_polarisability_Å3_per_formula_unit": 16.9, "static_permittivity_tensor": [[13.3, 0, 0], [0, 13.3, 0], [0, 0, 13.3]], "electronic_permittivity_tensor": [[4.23, 0, 0], [0, 4.23, 0], [0, 0, 4.23]], "born_charges_e": [{"site": "Cd", "mean": 2.44, "tensor": [[2.44, 0.08, 0.08], [0.08, 2.44, 0.08], [0.08, 0.08, 2.44]]}, {"site": "Sb", "mean": 5.03, "tensor": [[5.03, 0.1, 0.1], [0.1, 5.03, 0.1], [0.1, 0.1, 5.03]]}, {"site": "O1", "mean": -1.91}, {"site": "O2", "mean": -2.18, "tensor": [[-1.94, 0, 0], [0, -2.29, -0.76], [0, -0.76, -2.29]]}], "infrared_active_frequencies_cm-1": [93, 118, 227, 340, 383, 451, 706], "permittivity_that_each_adds": [1.25, 1.19, 3.24, 0.24, 2.0, 0.49, 0.71], "other_optical_frequencies_cm-1": [79, 96, 155, 194, 207, 209, 269, 287, 340, 351, 353, 463, 472, 479, 508, 618, 766, 831], "highest_polar_longitudinal_frequency_cm-1": 785}, "structure": {"origin_choice": 2, "cell": {"a": 10.299}, "sites": [["Cd", "16c", 0, 0, 0], ["Sb", "16d", 0.5, 0.5, 0.5], ["O", "8a", 0.125, 0.125, 0.125], ["O", "48f", 0.4271, 0.125, 0.125]], "relaxed_in": "r²SCAN", "starting_structure": "a calculated one from the Materials Project"}, "ground_state": {"method": "r²SCAN", "program": "dft", "energy_above_hull_meV_per_atom": 0, "magnetic_order": "none"}, "notes_on_the_results": {"notes": ["The least direct gap is only 1.43 eV in r²SCAN, whose gaps are usually too narrow, so the electronic permittivity and the figures that grow with it may be too large. In our tests r²SCAN's ε∞ was 7% above measurement in GaAs, but 29% in Cu₂O, whose band edge has d states.", "Of the 9.11 that the ions add to the mean permittivity, 3.24 comes from the vibration at 227 cm⁻¹ (kinetic energy 61% Sb and 37% O), 2.00 from that at 383 cm⁻¹ (79% O and 14% Sb) and 1.25 from that at 93 cm⁻¹ (56% Cd, 34% Sb and 11% O). The polar vibrations' mean frequency, weighted by what each adds and taken over inverse squares, is 171 cm⁻¹.", "The lowest optical vibration's kinetic energy is 99% Cd, and the highest one's 100% O.", "The structure's symmetry forbids piezoelectricity."]}, "run_times": {"this_property": ["r²SCAN DFPT Γ-point phonons, permittivity and Born charges with their ground state (22 atoms, 5×5×5 k-mesh, further k-points of its own for the field's response): 1.7 min on 16 vCPUs (AMD EPYC)."]}}